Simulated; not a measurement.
{"formula": "SmMnSi2", "space_group": "Cmcm", "property": "a calculation that gave no result", "of": {"calculation": "a slab", "settings": {"faces": 3, "most_electrons": 2100, "hybrid_electrons": 1200, "states": true, "thickness": 12, "hybrid": false}, "face": "(1 0 0)"}, "method": {"name": "a slab, for the crystal as relaxed in r²SCAN", "program": "our DFT code"}, "notes": ["The remaining notes are on the crystal's structure and ground state.", "Sm is calculated as trivalent, with its 4f electrons held in the core, so their moment and levels are left out. Its PAW file is pslibrary's, regenerated with an added f projector that was set by agreement with VASP.", "r²SCAN can give a metal moments that are too large, or that the real one lacks, and can choose the wrong order."], "caution": "The crystal's structure or ground state is in some doubt; see the notes after the results.", "structure": {"cell": {"a": 4.088, "b": 17.447, "c": 4.026}, "sites": [["Sm", "4c", 0, 0.1002, 0.25], ["Mn", "4c", 0, 0.7504, 0.25], ["Si", "4c", 0, 0.3278, 0.25], ["Si", "4c", 0, 0.4652, 0.25]], "relaxed_in": "r²SCAN", "starting_structure": "a calculated one from the Materials Project"}, "ground_state": {"method": "r²SCAN", "program": "our DFT code", "energy_above_hull_meV_per_atom": 0, "magnetic_order_without_4f_moments": "antiferromagnetic"}, "notes_on_the_results": {"notes": ["The slab of (1 0 0) gave no values. A run needed more time or memory than it was given.", "The remaining notes are on the crystal's structure and ground state.", "In its magnetic order, a distortion shifts atoms by up to 0.03 Å, which is averaged out in the structure that is given."]}, "run_times": {"this_calculation": ["The learned potential PET-OMat, first guess at the structure, which DFT may not use (16 atoms): 6 s on 4 vCPUs (AMD EPYC).", "The learned potential PET-OMat, screening and relaxations of candidate slabs, 4 runs: from 28 s to 2.4 min (both of those: at most 96 atoms, 1 face) on 16 vCPUs, summing to 5.6 min.", "Our DFT code, r²SCAN relaxation in a fixed cell, 2 runs (32 atoms, spin-polarised, cell with vacuum): 2.2 min (45 k-points, 4 steps) and 5.5 min (27 k-points, 5 steps) on 16 vCPUs (AMD EPYC).", "Our DFT code, r²SCAN single point, 4 runs (spin-polarised): from 41 s (16 atoms, 784 k-points) to 4.2 min (32 atoms, 98 k-points, cell with vacuum) on 16 vCPUs, summing to 8.8 min.", "Our DFT code, r²SCAN relaxation in a fixed cell, with its SCF unconverged, 2 runs (96 atoms, 18 k-points, spin-polarised, cell with vacuum, 3 steps): 47 min each on 32 vCPUs (AMD EPYC).", "Our DFT code, r²SCAN relaxation in a fixed cell, out of memory (96 atoms, 18 k-points, spin-polarised, cell with vacuum): 3 s on 32 vCPUs (Intel Xeon).", "Together these used 56 vCPU-hours."]}}